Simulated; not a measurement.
{"formula": "Cu3NiS4", "space_group": "I-42m", "property": "band gap", "method": {"name": "HSE06, without phonons or spin–orbit coupling", "program": "dft", "known_error": "In our tests HSE06 left no gap in two magnets that are measured to have one of about 1 eV or more."}, "notes": ["The calculation keeps the crystal's symmetry, so it could miss a gap that needs orbitals or charges to order, or atoms to pair.", "The remaining notes are on the crystal's structure and ground state.", "Without a U, r²SCAN can turn an insulating sulfide or selenide with moments into a metal, as r²SCAN did GaV₄S₈ in our tests, though most such metals had no gap in HSE06 either.", "r²SCAN can give a metal moments that are too large, or that the real one lacks, and can choose the wrong order."], "caution": "The crystal's structure or ground state is in some doubt; see the notes after the results.", "values": {"band_gap_eV": 0.0}, "structure": {"cell": {"a": 5.167, "c": 10.228}, "sites": [["Cu", "2a", 0, 0, 0], ["Cu", "4d", 0, 0.5, 0.25], ["Ni", "2b", 0, 0, 0.5], ["S", "8i", 0.2443, 0.2443, 0.3776]], "relaxed_in": "r²SCAN", "starting_structure": "a calculated one from the Alexandria database"}, "ground_state": {"method": "r²SCAN", "program": "dft", "energy_above_hull_meV_per_atom": 21, "band_gap_eV": 0.0, "magnetic_order": "ferromagnetic", "kind_of_order_is_decided_in_this_method": false}, "notes_on_the_results": {"notes": ["It isn't counted as a half-metal in HSE06: the minority spin has a gap of 0.72 eV, but the Fermi level lies at or beyond its lower edge.", "The remaining notes are on the crystal's structure and ground state.", "The magnetic order is undecided, since the lowest states are too close to rank with confidence."]}, "run_times": {"this_property": ["HSE06 single point with band energies, 2 runs (8 atoms, 128 k-points, bands at 6 k-points, spin-polarised): 90 s to 1.7 min each on 16 vCPUs (AMD EPYC).", "PBEsol+U single point, 4 runs (8 atoms, 16 k-points, spin-polarised): 6 to 9 s each on 4 vCPUs (AMD EPYC), summing to 30 s.", "PBEsol+U search for the lowest filling of the orbitals (8 atoms, 16 k-points, spin-polarised, light settings): 27 s on 4 vCPUs (AMD EPYC).", "Together these used 55 vCPU-minutes."]}}